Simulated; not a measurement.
{"formula": "Zr3Cu", "space_group": "Cmcm", "property": "plasma frequency and Fermi velocity", "method": {"name": "r²SCAN", "program": "The DFT code and BoltzTraP2 26.3.1", "known_error": "In our tests on 28 metals, its plasma frequencies missed the measured ones by 13% in the median and were mostly too high, most of all in the magnets Fe and FeSn, at 1.7 and 2.6 times the measured."}, "notes": ["BoltzTraP2 interpolated the bands from 1450 irreducible k-points. The sums over the Fermi surface are at 300 K, without spin–orbit coupling. The plasma frequency is Drude's, unscreened. All electrons are taken to have one mean free path λ, which isn't calculated. Correlations that make electrons heavier are left out."], "caution": "The crystal's structure or ground state is in some doubt; see the notes after the results.", "structure": {"cell": {"a": 3.249, "b": 10.785, "c": 9.333}, "sites": [["Zr", "4c", 0, 0.0735, 0.25], ["Zr", "8f", 0, 0.3669, 0.0429], ["Cu", "4c", 0, 0.7763, 0.25]], "relaxed_in": "r²SCAN", "starting_structure": "a calculated one from the Alexandria database"}, "values": {"plasma_frequency_eV": 2.59, "rms_fermi_velocity_1e5_m_per_s": 2.2, "resistivity_times_mean_free_path_1e-16_ohm_m2": 17.3, "lowest_plasma_frequency_eV": 2.33, "highest_plasma_frequency_eV": 3.02, "resistivity_times_mean_free_path_along_best_axis_1e-16_ohm_m2": 13.3, "resistivity_times_mean_free_path_along_worst_axis_1e-16_ohm_m2": 21.9}, "ground_state": {"method": "r²SCAN", "program": "dft", "energy_above_hull_meV_per_atom": 44, "magnetic_order": "none"}, "notes_on_the_results": {"notes": ["The plasma frequency is 3.02 eV along a, 2.38 along b and 2.33 along c, with a root mean square of 2.59. On their own k-mesh, these sums have 1.09 states per eV and atom at the Fermi level.", "The resistivity times λ is 13.3 × 10⁻¹⁶ Ω m² along a, 19.0 along c and 21.9 along b, with a harmonic mean of 17.3.", "The remaining notes are on the crystal's structure and ground state.", "Another structure of this formula, one from Alexandria in space group P4/mmm, lies 19 meV per atom below the crystal."]}, "run_times": {"this_property": ["r²SCAN single point with band energies (8 atoms, 288 k-points, bands at 96 k-points): 34 s on 4 vCPUs (Intel Xeon).", "r²SCAN single point with band energies, 6 runs (8 atoms, 288 k-points): from 10 s (bands at 238 k-points) to 31 s (bands at 1,450 k-points) on 16 vCPUs, summing to 1.7 min.", "BoltzTraP2, band interpolation and Boltzmann transport, 4 runs (8 atoms): from 3 s (8 bands, 96 irreducible k-points) to 13 s (9 bands, 1,450 irreducible k-points) on 4 vCPUs (AMD EPYC), summing to 24 s.", "Together these used 31 vCPU-minutes."]}}